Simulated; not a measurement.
{"formula": "Ni3RhPt4", "space_group": "I4/mmm", "property": "magnetic ground state among collinear orders", "method": {"name": "r²SCAN", "program": "dft", "known_error": "On metals of V to Ni other than oxides and halides in our tests, it told rightly whether a magnet has a net moment or is an antiferromagnet in 82 of 96, made strong magnets' net moments 14% too large on average, and gave moments to 13 of 22 that have no magnetic order. Its competing phases and elements may have used any of our builds. Put on one zero, their energies agreed within 0.13 meV per atom in nine of ten, but about one magnetic run in fifty ended in another state."}, "notes": ["The moments are spins alone, and a site's is that within a sphere whose radius is about 0.4 of its atom's shortest bond.", "A label such as Ni1 counts that element's sites, in the structure's order.", "The values with spin–orbit coupling rest on a further run, with no atom moved and the spins started along c. All the others leave it out.", "Moments that are too large can reverse the polarisation's sign, as they do in iron.", "In our tests r²SCAN made most magnetic metals' net moments too large, a few by over half. A weak moment can be several times too large, and even a large one may not be real."], "caution": "Some of these results are doubtful; see the notes after them.", "structure": {"cell": {"a": 3.824, "c": 14.808}, "sites": [["Ni", "2a", 0, 0, 0], ["Ni", "4e", 0, 0, 0.249], ["Rh", "2b", 0, 0, 0.5], ["Pt", "8g", 0, 0.5, 0.1292]], "relaxed_in": "r²SCAN", "starting_structure": "a calculated one from the Alexandria database"}, "values": {"magnetic_order": "ferromagnetic", "kind_of_order_is_decided_in_this_method": true, "net_moment_μB_per_formula_unit": 4.94, "magnetisation_T": 0.53, "site_moments_μB": {"Ni1": 1.03, "Ni2": 1.0, "Rh": 0.69, "Pt": 0.37}, "spin_polarisation_at_fermi_level_percent": -28, "with_spin_orbit": {"sizes_of_spin_moments_μB": {"Ni": 0.97, "Rh": 0.57, "Pt": 0.34}, "net_spin_moment_μB_per_formula_unit": 4.58}, "without_it_on_the_same_k_points": {"sizes_of_spin_moments_μB": {"Ni": 1.01, "Rh": 0.71, "Pt": 0.38}, "net_spin_moment_μB_per_formula_unit": 4.99}, "list_of_orders": [{"order": "parallel spins", "energy_meV_per_magnetic_atom": 0}, {"order": "spins opposed in none of the Ni2–Pt pairs at 2.61 Å, all at 2.63 Å, none of the Ni1–Rh pairs at 2.70 Å and none of the Ni1–Ni2 pairs at 3.69 Å (0.9 μB on Rh and 0.2 μB on Pt)", "energy_meV_per_magnetic_atom": 13.4}, {"order": "spins opposed in half of the Ni1–Rh pairs at 2.70 Å and all of the Ni1–Ni2 pairs at 3.69 Å (0.3 μB on Rh and no moment on Pt)", "energy_meV_per_magnetic_atom": 33}, {"order": "spins opposed in all of the Ni2–Pt pairs at 2.61 Å, none at 2.63 Å, none of the Ni1–Rh pairs at 2.70 Å and half of the Ni1–Ni2 pairs at 3.69 Å (0.2 μB on only half of the Pt)", "energy_meV_per_magnetic_atom": 41}]}, "ground_state": {"method": "r²SCAN", "program": "dft", "energy_above_hull_meV_per_atom": 17}, "notes_on_the_results": {"notes": ["By their coarse meshes of k-points, the list's energies can be several meV off.", "The polarisation is averaged over about 0.1 eV, and is negative since it favours the minority spin.", "This is the lowest state found from 34 collinear starts. The list's distances and energies, per Ni or Rh atom, are from rougher runs with fewer k-points, on the structure relaxed from parallel spins. With the two compared states relaxed and with the full k-points, the best other state lies 12.0 meV per Ni or Rh atom higher. The list leaves out further states, from +39 up."]}}